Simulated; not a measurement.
{"formula": "RbTa(PO4)2", "space_group": "P-3", "property": "effective masses", "method": {"name": "r²SCAN without spin–orbit coupling or phonons, as the bare bands' conductivity masses, averaged over each edge's carriers at 300 K", "program": "The DFT code and BoltzTraP2 26.3.1", "known_error": "We have no test on bands as narrow as its holes', whose masses depend strongly on the functional, and whose real carriers often hop as small polarons, while in our tests the electrons' masses of 12 semiconductors were 8% off HSE06's."}, "notes": ["A carrier's mass is the harmonic mean over directions.", "The distance to the next band is the least at one k-point, among the states within 0.1 eV of the edge.", "Spin–orbit coupling on its heavy atoms can change the masses markedly.", "Values are capped at 50 mₑ. A heavier mass is only rough, and the interpolation's noise can make it far too light.", "The remaining notes are on the crystal's structure and ground state.", "In a wide-gap oxide of Ti, V, Nb, Ta, Mo or W, the gap in r²SCAN is typically 0 to 15% below the measured edge of absorption, by our tests.", "With spin–orbit coupling a gap in r²SCAN is usually too narrow, so it needn't be nearer the real one than the gap without."], "caution": "Some of these results are doubtful; see the notes after them.", "structure": {"cell": {"a": 5.052, "c": 8.55}, "sites": [["Rb", "1a", 0, 0, 0], ["Ta", "1b", 0, 0, 0.5], ["P", "2d", "1/3", "2/3", 0.2947], ["O", "2d", "1/3", "2/3", 0.122], ["O", "6g", 0.097, 0.352, 0.3659]], "relaxed_in": "r²SCAN", "starting_structure": "a calculated one from the Open Quantum Materials Database"}, "values": {"electron_mass_mₑ": 2.6, "electron_masses_by_direction_mₑ": {"in the ab plane": 1.8, "along c": "over 50"}, "electron_density_of_states_mass_mₑ": 12, "effective_density_of_conduction_states_at_300_K_per_cm3": 1e+21, "conduction_bottom_at": "M", "distance_to_the_next_conduction_band_eV": 0.06, "hole_mass_mₑ": 5.2, "hole_masses_by_direction_mₑ": {"in the ab plane": 6.9, "along c": 3.5}, "hole_density_of_states_mass_mₑ": 8.8, "effective_density_of_valence_states_at_300_K_per_cm3": 6.5e+20, "valence_top_at": "A", "distance_to_the_next_valence_band_eV": 0.0}, "ground_state": {"method": "r²SCAN", "program": "dft", "energy_above_hull_meV_per_atom": 0, "magnetic_order": "none"}, "notes_on_the_results": {"notes": ["Electrons, whose edge lies at M: 1.76 mₑ in the ab plane and 350 along c, with a harmonic mean of 2.63. Their density-of-states mass, with all bands and valleys, is 11.7 mₑ. At the edge's own wavevector, the next band lies 0.53 eV higher. Among the states within 0.1 eV of the edge, that vertical distance falls to about 0.06 eV.", "Two bands meet at the valence top, to within 5 meV.", "With spin–orbit coupling the conduction bottom is at Γ, so the electrons' masses may differ from these."]}, "run_times": {"this_property": ["r²SCAN single point with band energies, 2 runs (12 atoms, 75 k-points): 10 s (bands at 1 k-point) and 20 s (bands at 56 k-points) on 4 vCPUs (Intel Xeon).", "r²SCAN single point with band energies, 4 runs (12 atoms, 75 k-points): from 7 s (bands at 300 k-points) to 14 s (bands at 261 k-points) on 16 vCPUs (Intel Xeon), summing to 45 s.", "BoltzTraP2, band interpolation and Boltzmann transport (12 atoms, 7 bands, 577 irreducible k-points): 12 s on 4 vCPUs (AMD EPYC).", "Together these used 15 vCPU-minutes."]}}